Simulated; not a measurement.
{"formula": "Sc4Co2CuGa", "space_group": "R-3m", "property": "Bader charges", "method": {"name": "r²SCAN, with Bader's analysis of the density", "program": "our DFT code", "known_error": "In our tests on over 100 crystals, our DFT code's and VASP's mean charges of an element differed by 0.01 e in the median, and by about 0.3 e at most, in perchlorates, where our DFT code's match a calculation with all the electrons."}, "notes": ["A Bader charge is not an oxidation state: in a salt it's usually smaller, and in an alloy it also counts how the atoms share the space.", "Our own script averages the atoms' charges, and gives any maximum of the density on a bond between two like atoms of a non-metal or metalloid to those atoms.", "Electrons between the atoms, as in an electride, count as an atom's unless the density has a maximum there.", "The remaining notes are on the crystal's structure and ground state.", "r²SCAN puts the magnetic metals Cr, Fe and Co too low in energy beside many of their compounds, so one that has been made can seem unstable, most of all where that element is among its competing phases.", "r²SCAN can give a metal moments that are too large, or that the real one lacks, and can choose the wrong order."], "structure": {"cell": {"a": 4.565, "c": 22.416}, "sites": [["Sc", "6c", 0, 0, 0.1227], ["Sc", "6c", 0, 0, 0.3732], ["Co", "6c", 0, 0, 0.2483], ["Cu", "3a", 0, 0, 0], ["Ga", "3b", 0, 0, 0.5]], "relaxed_in": "r²SCAN", "starting_structure": "a calculated one from the Alexandria database"}, "values": {"mean_charges_e": {"Sc": 1.45, "Co": -1.4, "Cu": -1.47, "Ga": -1.52}, "mean_basin_volumes_Å3": {"Sc": 11.3, "Co": 21.9, "Cu": 21.7, "Ga": 23.9}}, "ground_state": {"method": "r²SCAN", "program": "our DFT code", "energy_above_hull_meV_per_atom": 29, "magnetic_order": "ferromagnetic"}, "run_times": {"this_property": ["Our DFT code, r²SCAN single point with Bader charges (8 atoms, 864 k-points, spin-polarised): 32 s on 16 vCPUs (AMD EPYC)."]}}